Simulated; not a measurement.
{"formula": "BaSn2F10", "space_group": "C2/c", "property": "spin–orbit splittings at the band edges", "method": {"name": "r²SCAN with spin–orbit coupling", "program": "dft", "known_error": "In our tests on 11 semiconductors with no atom heavier than tellurium, r²SCAN's split-off energies were typically 5% under the measured ones (in Carrier and Wei, arXiv:cond-mat/0403409), while its gaps are usually too narrow, and its spin splittings have had only one test against measurement (Sakano et al., arXiv:1205.3005)."}, "notes": ["The bands, and so the gap, were made self-consistent with spin–orbit coupling, with no atom moved.", "The crystal has an inversion, which with time reversal keeps every level twofold, so no band's spins are split.", "The remaining notes are on the crystal's structure and ground state.", "The gap of a halide in r²SCAN is typically 25 to 35% too narrow, by our tests."], "caution": "The crystal's structure or ground state is in some doubt; see the notes after the results.", "structure": {"cell": {"a": 14.155, "b": 5.079, "c": 11.171, "beta": 112.46}, "sites": [["Ba", "4e", 0, -0.0512, 0.25], ["Sn", "8f", 0.176, 0.4766, 0.6155], ["F", "8f", 0.0953, 0.154, 0.5707], ["F", "8f", 0.1195, 0.3533, 0.9488], ["F", "8f", 0.0715, 0.3936, 0.1757], ["F", "8f", 0.1949, 0.1256, 0.3934], ["F", "8f", 0.241, 0.3066, 0.7981]], "relaxed_in": "r²SCAN", "starting_structure": "a calculated one from the Open Quantum Materials Database"}, "values": {"r²SCAN_gap_without_the_coupling_eV": 5.48, "r²SCAN_gap_with_the_coupling_eV": 5.48, "valence_top_at": "Γ", "conduction_bottom_at": "Γ", "valence_spin_splitting_meV": 0, "valence_spin_splitting_coefficient_α_eV_Å": 0, "conduction_spin_splitting_meV": 0, "conduction_spin_splitting_coefficient_α_eV_Å": 0}, "ground_state": {"method": "r²SCAN", "program": "dft", "energy_above_hull_meV_per_atom": 2, "magnetic_order": "none"}, "notes_on_the_results": {"notes": ["Without the coupling, neither edge is a threefold level that lies clear of the other bands, so no split-off energy is given.", "The remaining notes are on the crystal's structure and ground state.", "The crystal's relaxation moved far from the starting structure."]}, "run_times": {"this_property": ["r²SCAN+SOC single point with band energies (26 atoms, 30 k-points, with a search for the band edges over many further k-points): 31 s on 16 vCPUs (AMD EPYC)."]}}